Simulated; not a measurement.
{"formula": "Na6VBr8", "space_group": "Fm-3m", "property": "refractive index and optical absorption", "method": {"name": "r²SCAN+U+rVV10 by independent particles, moved to HSE06's gap, without excitons, local fields, phonons or spin–orbit coupling", "program": "dft", "known_error": "We have no test on magnets, and in our tests on 54 other crystals with direct gaps over 1.2 eV, it missed the refractive index measured below the gap by 3% on average."}, "notes": ["In a magnet one shift for all transitions is crude, and those within an ion's own shell, which colour many such crystals, are missing.", "The onsets share the error of HSE06's gap. In our tests on 44 magnetic insulators of 3d metals, HSE06 missed the measured gap, mostly an edge of absorption, by 0.7 eV on average, and was usually too wide.", "The remaining notes are on the crystal's structure and ground state.", "In our tests on five chlorides and bromides, the gap in r²SCAN with a U was up to 1.5 eV too narrow.", "r²SCAN+U+rVV10 can choose the wrong magnetic order, or give one to a crystal that really has none."], "caution": "The crystal's structure or ground state is in some doubt; see the notes after the results.", "values": {"refractive_index_at_long_wavelengths": 1.7, "electronic_permittivity": 2.88, "refractive_index_at_589_nm": 1.72, "abbe_number": 39, "onset_of_direct_absorption_at_1_per_μm_eV": 6.0, "onset_above_band_gap_eV": 1.87, "onset_of_direct_absorption_at_10_per_μm_eV": 6.17, "direct_absorption_at_589_nm_per_μm": 0, "efficiency_of_an_ideal_solar_cell_0.5_μm_thick_by_direct_absorption_percent": 0.0}, "structure": {"cell": {"a": 11.692}, "sites": [["Na", "24d", 0, 0.25, 0.25], ["V", "4a", 0, 0, 0], ["Br", "8c", 0.25, 0.25, 0.25], ["Br", "24e", 0.2301, 0, 0]], "relaxed_in": "r²SCAN+U+rVV10 (U = 1 eV on V)", "starting_structure": "a calculated one, made by putting other elements into a structure from the Materials Project or the Crystallography Open Database and relaxing it with the learned potential PET-OMat"}, "ground_state": {"method": "r²SCAN+U+rVV10", "program": "dft", "energy_above_hull_meV_per_atom": 8, "magnetic_order": "ferromagnetic", "kind_of_order_is_decided_in_this_method": false}, "notes_on_the_results": {"notes": ["Every transition is moved up by 1.03 eV, which makes the least direct gap 4.19 eV, as in HSE06. The band gap in HSE06 is 4.13 eV, and without phonons nothing is absorbed between the two.", "The transition across r²SCAN+U+rVV10's least direct gap, at X, is forbidden or nearly so: its Kane energy 2|p|²/m is under 0.01 eV. The first transition at that point whose mean Kane energy is 1 eV or more lies 2.45 eV higher.", "Direct absorption that is under 1 per μm, but can still matter in a thick piece, begins at the least direct gap of 4.19 eV.", "Up to 11 eV, the mean ε₂, smoothed by 0.1 eV, has a peak of 5.3 at 9.5 eV.", "The remaining notes are on the crystal's structure and ground state.", "The magnetic order is undecided, since the lowest states are too close to rank with confidence. The spins lie 8.3 Å or more apart and hardly couple, so they would be paramagnetic at all but the lowest temperatures.", "The gap depends on the order: in r²SCAN+U+rVV10 and on the same k-points, another state, with opposed spins and no net moment, has a gap that is 0.08 eV wider."]}, "run_times": {"this_property": ["HSE06 single point with band energies (15 atoms, 16 k-points, bands at 2 k-points, spin-polarised): 30 s on 16 vCPUs (AMD EPYC).", "r²SCAN+U+rVV10 single point with independent-particle optics (15 atoms, 128 k-points, 140 bands, k·p interpolation between the k-points, spin-polarised): 34 s on 16 vCPUs (AMD EPYC).", "r²SCAN+U+rVV10 single point with independent-particle optics (15 atoms, 128 k-points, 1 k-point for the optics, 37 empty bands, spin-polarised): 25 s on 16 vCPUs (Intel Xeon).", "Together these used 24 vCPU-minutes."]}}